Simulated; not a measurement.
{"formula": "Ti4InC2Te", "space_group": "P-6m2", "property": "Bader charges", "method": {"name": "r²SCAN, with Bader's analysis of the density", "program": "our DFT code", "known_error": "In our tests on over 100 crystals, our DFT code's and VASP's mean charges of an element differed by 0.01 e in the median, and by about 0.3 e at most, in perchlorates, where our DFT code's match a calculation with all the electrons."}, "notes": ["A Bader charge is not an oxidation state: in a salt it's usually smaller, and in an alloy it also counts how the atoms share the space.", "Our own script averages the atoms' charges, and gives any maximum of the density on a bond between two like atoms of a non-metal or metalloid to those atoms.", "Electrons between the atoms, as in an electride, count as an atom's unless the density has a maximum there.", "The values leave out spin–orbit coupling."], "values": {"mean_charges_e": {"Ti": 1.5, "In": -0.82, "C": -2.12, "Te": -0.95}, "mean_basin_volumes_Å3": {"Ti": 9.9, "In": 27.3, "C": 14.4, "Te": 25.0}}, "structure": {"cell": {"a": 3.241, "c": 13.284}, "sites": [["Ti", "2g", 0, 0, 0.3428], ["Ti", "2h", "1/3", "2/3", 0.1803], ["In", "1a", 0, 0, 0], ["C", "2i", "2/3", "1/3", 0.2604], ["Te", "1d", "1/3", "2/3", 0.5]], "relaxed_in": "r²SCAN", "starting_structure": "a calculated one from the Open Quantum Materials Database"}, "ground_state": {"method": "r²SCAN", "program": "our DFT code", "energy_above_hull_meV_per_atom": 89, "magnetic_order": "none"}, "run_times": {"this_property": ["Our DFT code, r²SCAN single point with Bader charges (8 atoms, 900 k-points): 26 s on 4 vCPUs (AMD EPYC)."]}}